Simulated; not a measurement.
{"formula": "Ti4Co2Ga5", "space_group": "P2/m", "property": "electric field gradients and quadrupole couplings", "method": {"name": "r²SCAN", "program": "dft", "known_error": "In our tests on 74 crystals, none a known magnet or with a U, 83 quadrupole couplings lay typically 10% from the measured ones, but small ones can be far off, and in four salts with nearly degenerate d orbitals Fe's Mössbauer splittings were mostly 1.6 to 3 times too large."}, "notes": ["The gradients are for atoms at rest. Vzz is the tensor's principal value of largest size. A coupling is the size of eQVzz/h, for the isotope's tabulated quadrupole moment Q (Stone, IAEA, INDC(NDS)-0833, 2021). A site's number counts its element's sites in the structure's order.", "The gradients are those of the magnetic state, whose order, uneven filling of the orbitals or slight distortion can give a site a gradient or an asymmetry that the structure's symmetry forbids. Where it makes a site's atoms differ, the largest is given. An NQR line leaves out the hyperfine field of that order, which would split it.", "The remaining notes are on the crystal's structure and ground state.", "r²SCAN puts the magnetic metals Cr, Fe and Co too low in energy beside many of their compounds, so one that has been made can seem unstable, most of all where that element is among its competing phases.", "r²SCAN can give a metal moments that are too large, or that the real one lacks, and can choose the wrong order."], "caution": "Some of these results are doubtful; see the notes after them.", "structure": {"cell": {"a": 6.665, "b": 2.948, "c": 8.34, "beta": 94.5}, "sites": [["Ti", "2m", 0.2758, 0, 0.5597], ["Ti", "2m", 0.3219, 0, 0.1372], ["Co", "2n", 0.4246, 0.5, 0.3597], ["Ga", "1b", 0, 0.5, 0], ["Ga", "2n", 0.046, 0.5, 0.3217], ["Ga", "2n", 0.3309, 0.5, 0.8515]], "relaxed_in": "r²SCAN", "starting_structure": "a calculated one from the Open Quantum Materials Database"}, "values": {"sites": {"Ti1": {"Vzz_1e21_V_per_m2": 2.53, "asymmetry": 0.57, "isotope": "49Ti", "quadrupole_coupling_size_MHz": 15.1, "highest_NQR_line_MHz": 3.13}, "Ti2": {"Vzz_1e21_V_per_m2": -2.64, "asymmetry": 0.86, "isotope": "49Ti", "quadrupole_coupling_size_MHz": 15.8, "highest_NQR_line_MHz": 3.11}, "Co": {"Vzz_1e21_V_per_m2": 6.77, "asymmetry": 0.36, "isotope": "59Co", "quadrupole_coupling_size_MHz": 68.8, "highest_NQR_line_MHz": 14.5}, "Ga1": {"Vzz_1e21_V_per_m2": -9.12, "asymmetry": 0.29, "Vzz_axis": "at 57° to its shortest bond (to Ga)", "isotope": "69Ga", "quadrupole_coupling_size_MHz": 37.7, "highest_NQR_line_MHz": 19.1}, "Ga2": {"Vzz_1e21_V_per_m2": -7.38, "asymmetry": 0.02, "Vzz_axis": "at 12° to its shortest bond (to Co)", "isotope": "69Ga", "quadrupole_coupling_size_MHz": 30.5, "highest_NQR_line_MHz": 15.2}, "Ga3": {"Vzz_1e21_V_per_m2": -6.79, "asymmetry": 0.05, "Vzz_axis": "at 12° to its shortest bond (to Co)", "isotope": "69Ga", "quadrupole_coupling_size_MHz": 28.1, "highest_NQR_line_MHz": 14.1}}}, "ground_state": {"method": "r²SCAN", "program": "dft", "energy_above_hull_meV_per_atom": 63, "magnetic_order": "antiferromagnetic"}, "notes_on_the_results": {"notes": ["By Löwdin's projections, Ga1's p orbital along the axis of Vzz holds 0.92 electrons, and the two across it 0.69 each on average; Ga2's p orbital along the axis of Vzz holds 0.94 electrons, and the two across it 0.75 each on average; Ga3's p orbital along the axis of Vzz holds 0.92 electrons, and the two across it 0.76 each on average. These counts move charge from anions to cations, so they compare only between sites with like neighbours, and to about 0.03 electron. In our tests such counts followed large changes of a gradient, but not always those of about 10%.", "At Ti1, Ti2 and Co, a coarser mesh of k-points may change the gradient by up to a quarter, or by 0.04 × 10²¹ V/m² where it is small.", "Where the asymmetry is near 1, Vzz's sign and axis say little."]}, "run_times": {"this_property": ["r²SCAN single point with electric field gradients, 2 runs (22 atoms, spin-polarised): 2.8 min (270 k-points) and 4.8 min (588 k-points) on 16 vCPUs (AMD EPYC).", "r²SCAN single point (22 atoms, 270 k-points, spin-polarised): 4.1 min on 16 vCPUs (AMD EPYC).", "Together these used 3.1 vCPU-hours."]}}